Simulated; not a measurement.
{"formula": "Ca5Nb4O15", "space_group": "P-3m1", "property": "spin–orbit splittings at the band edges", "method": {"name": "r²SCAN with spin–orbit coupling", "program": "dft", "known_error": "In our tests on 11 semiconductors with no atom heavier than tellurium, r²SCAN's split-off energies were typically 5% under the measured ones (in Carrier and Wei, arXiv:cond-mat/0403409), while its gaps are usually too narrow, and its spin splittings have had only one test against measurement (Sakano et al., arXiv:1205.3005)."}, "notes": ["The bands, and so the gap, were made self-consistent with spin–orbit coupling, with no atom moved.", "The crystal has an inversion, which with time reversal keeps every level twofold, so no band's spins are split.", "The remaining notes are on the crystal's structure and ground state.", "In a wide-gap oxide of Ti, V, Nb, Ta, Mo or W, the gap in r²SCAN is typically 0 to 15% below the measured edge of absorption, by our tests."], "values": {"r²SCAN_gap_without_the_coupling_eV": 3.12, "r²SCAN_gap_with_the_coupling_eV": 3.09, "valence_top_at": "A", "conduction_bottom_at": "Γ", "valence_spin_splitting_meV": 0, "valence_spin_splitting_coefficient_α_eV_Å": 0, "conduction_split_off_energy_eV": 0.094, "conduction_spin_splitting_meV": 0, "conduction_spin_splitting_coefficient_α_eV_Å": 0}, "structure": {"cell": {"a": 5.576, "c": 11.302}, "sites": [["Ca", "1a", 0, 0, 0], ["Ca", "2d", "1/3", "2/3", 0.2349], ["Ca", "2d", "1/3", "2/3", 0.549], ["Nb", "2c", 0, 0, 0.3218], ["Nb", "2d", "1/3", "2/3", 0.894], ["O", "3e", 0.5, 0, 0], ["O", "6i", 0.1629, 0.8371, 0.8048], ["O", "6i", 0.1727, 0.8273, 0.3948]], "relaxed_in": "r²SCAN", "starting_structure": "a guess, made by putting other elements into another crystal's structure, and relaxing or resizing it with learned potentials"}, "ground_state": {"method": "r²SCAN", "program": "dft", "energy_above_hull_meV_per_atom": 94, "magnetic_order": "none"}, "notes_on_the_results": {"notes": ["Without the coupling, the conduction edge at Γ has three levels within 76 meV. With it, the second pair of levels there lies 77 meV higher than the first, and the third 148 meV higher. That fits one threefold level which the crystal field has split, with a split-off energy of 94 meV, though the levels' orbitals weren't examined.", "Without the coupling, the valence edge isn't a threefold level that lies clear of the other bands, so it gets no split-off energy."]}, "run_times": {"this_property": ["r²SCAN+SOC single point with band energies (24 atoms, 36 k-points, with a search for the band edges over many further k-points): 19 s on 16 vCPUs (AMD EPYC)."]}}